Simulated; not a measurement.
{"formula": "Ta6Ni16Si7", "space_group": "Fm-3m", "property": "orbital make-up of the electronic states", "method": {"name": "r²SCAN, with Löwdin's projections of the states", "program": "our DFT code", "known_error": "In our tests on 61 crystals, our DFT code and VASP agreed within 0.05 eV on a centre and 1 point on a share nine times in ten, but another choice of orbitals often changes a share by 10 to 60% of itself, and typically moves a centre by 0.1 eV, or by 0.3 for an early metal's d and 0.7 for a metal's p."}, "notes": ["Our DFT code projects the states on free atoms' orbitals, made orthogonal by Löwdin's method, and our own script averages over energy, so counts and shares are approximate.", "A shell's centre is the mean energy of the middle 80% of its filled states, over all its element's atoms, and its marks are the means around their 10% and 90% points. Its count includes its share of the bonds, so a formally empty shell has one too.", "Energies are from the Fermi level, and states are counted down to −12 eV, or −17 for Ta 5d and Si 3p. A shell may have gaps between its marks, so its centre is a mean and needn't be a level. Weight in a distant band can pull a mark far out, and the centre too.", "Densities of states are of both spins, and are converged to about 5%, except beside narrow peaks and in dips. Those at the Fermi level are averaged over about 0.1 eV, so beside a steep edge they take in its tail.", "The rest of the states lies in shells that aren't named, such as most elements' outer s, or in no orbital, as between the atoms. Most metals' empty p shells aren't projected on, so their neighbours' counts and shares take in part of that weight.", "These states are calculated without spin–orbit coupling, which would split Ta 5d."], "structure": {"cell": {"a": 11.142}, "sites": [["Ta", "24e", 0.2962, 0, 0], ["Ni", "32f", 0.1167, 0.1167, 0.1167], ["Ni", "32f", 0.3325, 0.3325, 0.3325], ["Si", "4a", 0, 0, 0], ["Si", "24d", 0, 0.25, 0.25]], "relaxed_in": "r²SCAN", "starting_structure": "a calculated one from the Materials Project"}, "values": {"filled_shells": {"Ta 5d": {"electrons_per_atom": 4.0, "centre_eV": -3.13, "lower_mark_eV": -6.6, "upper_mark_eV": -0.7}, "Ni 3d": {"electrons_per_atom": 8.9, "centre_eV": -2.66, "lower_mark_eV": -4.6, "upper_mark_eV": -1.1}, "Si 3p": {"electrons_per_atom": 3.2, "centre_eV": -4.93, "lower_mark_eV": -7.2, "upper_mark_eV": -1.4}}, "states_at_the_fermi_level_per_eV_per_atom": 0.59, "mean_states_per_eV_per_atom_in_ranges_from_the_fermi_level": {"−1.5 to 0 eV": 0.78, "−0.3 to 0 eV": 0.51, "0 to 0.3 eV": 0.59, "0 to 1.5 eV": 0.53}, "shares_at_the_fermi_level_percent": {"Ni 3d": 56, "Ta 5d": 28, "Si 3p": 9, "the rest": 7}, "states_at_the_fermi_level_per_eV_per_atom_of_its_element": {"Ta 5d": 0.8, "Ni 3d": 0.6, "Si 3p": 0.22}}, "ground_state": {"method": "r²SCAN", "program": "our DFT code", "energy_above_hull_meV_per_atom": 0, "magnetic_order": "none"}, "notes_on_the_results": {"notes": ["Within 1.5 eV of the Fermi level the density of states, per eV and atom and averaged over about 0.1 eV, is highest (1.41) at −1.40 eV. Within 1.5 eV of the Fermi level it is lowest (0.33) at +1.25 eV."]}, "run_times": {"this_property": ["Our DFT code, r²SCAN single point with density of states (29 atoms, 6×6×6 k-mesh, 10×10×10 k-mesh for the density of states): 39 s on 16 vCPUs (AMD EPYC)."]}}